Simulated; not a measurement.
{"formula": "CoPt4", "space_group": "R-3m", "property": "altermagnetism and spin splitting", "method": {"name": "r²SCAN", "program": "dft", "known_error": "Its classing of a given order agreed with a second analysis for all 137 antiferromagnets in our tests, so it is as sure as the calculated order and structure."}, "notes": ["These values belong to the calculated collinear order, which may well not be the real one, and another order would have others.", "The values leave out spin–orbit coupling.", "The remaining notes are on the crystal's structure and ground state.", "r²SCAN puts the magnetic metals Cr, Fe and Co too low in energy beside many of their compounds, so one that has been made can seem unstable, most of all where that element is among its competing phases.", "r²SCAN can give a metal moments that are too large, or that the real one lacks, and can choose the wrong order."], "caution": "The crystal's structure or ground state is in some doubt; see the notes after the results.", "values": {"is_altermagnet": false, "largest_spin_moment_within_a_sphere_μB": 2.21}, "structure": {"cell": {"a": 2.734, "c": 33.827}, "sites": [["Co", "3a", 0, 0, 0], ["Pt", "6c", 0, 0, 0.2015], ["Pt", "6c", 0, 0, 0.3945]], "relaxed_in": "r²SCAN", "starting_structure": "a calculated one from the Alexandria database"}, "ground_state": {"method": "r²SCAN", "program": "dft", "energy_above_hull_meV_per_atom": 54, "magnetic_order": "antiferromagnetic", "kind_of_order_is_decided_in_this_method": false}, "notes_on_the_results": {"notes": ["In the calculated order, spins are parallel out to 10.94 Å, and opposed in all of the Co–Co pairs at 11.39 Å and in all at 11.71 Å. The real crystal's pattern can be another.", "It isn't an altermagnet, since a translation takes one spin's atoms to the other's, which makes the two spins' bands the same at every k-point. None of the orders that were searched is one.", "The remaining notes are on the crystal's structure and ground state.", "Another structure of this formula, one from Alexandria in space group I4/mmm, lies 21 meV per atom below the crystal.", "The magnetic order is undecided, since the lowest states are too close to rank with confidence."]}}